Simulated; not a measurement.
{"material": "amorphous Ta₃₉Ti₂₉B₂₄Nb₈", "nominal_atomic_percent": {"B": 24.0, "Nb": 8.0, "Ta": 39.0, "Ti": 29.0}, "how_its_cells_were_made": "The learned potential PET-MAD-S 1.6 cooled 6 melts of about 100 atoms (starting temperature 4400 to 4500 K) at 120 K/ps, with its pressure corrected to DFT's, to 45% of their starting temperature, and then to 300 K in a few ps. VASP, in r²SCAN at one k-point, without spin, then relaxed each glass's atoms and volume at 0 K. So fast a quench leaves more disorder than a real glass has, and the composition may really crystallise or unmix.", "cell": "Number 4 of 6. One cell's values scatter about the glass's.", "atoms_in_the_cell": {"B": 24, "Nb": 8, "Ta": 40, "Ti": 29}, "structure": {"method": "A learned potential's quench, relaxed in r²SCAN by VASP.", "cubic_cell_side_angstrom": 11.516, "positions_angstrom": {"B": [[10.41, 11.04, 8.95], [0.71, 3.51, 8.63], [2.16, 8.13, 9.86], [6.63, 7.68, 5.7], [0.4, 4.05, 2.53], [8.49, 4.43, 9.83], [1.19, 4.26, 5.82], [6.9, 10.47, 7.9], [0.33, 6.68, 3.76], [5.15, 6.9, 2.57], [1.88, 4.87, 9.03], [2.9, 10.64, 1.52], [2.76, 2.19, 0.69], [5.53, 10.01, 3.63], [8.36, 8.03, 5.3], [8.1, 0.45, 4.65], [5.38, 3.14, 7.44], [9.51, 9.9, 10.02], [9.57, 5.11, 6.61], [1.32, 5.38, 3.21], [4.74, 1.93, 6.24], [11.14, 9.63, 6.05], [4.06, 2.6, 4.68], [10.05, 8.29, 9.8]], "Nb": [[4.53, 8.09, 4.82], [10.54, 7.31, 5.7], [3.88, 1.5, 8.45], [4.32, 5.26, 3.99], [2.11, 9.17, 6.07], [6.74, 2.62, 9.48], [9.48, 7.08, 2.95], [9.76, 3.13, 8.17]], "Ta": [[6.11, 3.48, 5.18], [9.67, 0.84, 2.83], [7.44, 2.25, 2.84], [7.06, 10.03, 5.57], [5.38, 5.82, 6.68], [0.06, 1.42, 9.53], [0.3, 5.36, 7.47], [9.56, 9.8, 4.29], [11.2, 4.37, 10.56], [8.94, 2.79, 5.22], [0.56, 10.98, 1.88], [0.49, 2.3, 6.62], [9.1, 6.06, 0.06], [5.57, 8.51, 7.77], [2.3, 2.99, 10.2], [6.96, 4.08, 0.24], [2.7, 1.01, 5.62], [4.88, 3.0, 2.41], [0.25, 6.96, 10.25], [3.15, 3.84, 6.84], [10.03, 0.0, 0.02], [3.01, 6.79, 8.15], [2.56, 0.19, 11.05], [0.4, 9.82, 10.18], [9.81, 0.33, 6.41], [6.61, 6.09, 9.59], [6.81, 7.37, 0.71], [9.3, 9.42, 7.62], [5.53, 11.11, 9.72], [9.62, 3.94, 2.09], [2.76, 1.18, 2.62], [1.94, 8.75, 0.64], [6.94, 8.05, 3.43], [3.18, 10.25, 3.75], [4.69, 10.95, 6.72], [3.06, 9.83, 8.68], [6.92, 5.18, 2.67], [0.12, 2.14, 3.76], [1.98, 6.31, 5.38], [10.95, 4.77, 4.58]], "Ti": [[5.02, 11.48, 1.5], [8.05, 5.63, 5.0], [7.5, 10.72, 2.67], [0.4, 2.25, 0.9], [6.93, 1.26, 6.95], [5.49, 0.73, 4.32], [9.26, 2.57, 11.11], [4.5, 4.43, 9.29], [4.58, 8.19, 10.43], [8.33, 0.29, 9.3], [0.52, 8.19, 7.87], [0.88, 11.13, 7.53], [0.54, 11.19, 4.7], [7.52, 4.26, 7.49], [4.68, 5.63, 0.73], [9.55, 6.24, 8.78], [2.15, 3.53, 4.09], [7.25, 1.01, 0.33], [0.56, 8.77, 3.46], [2.46, 4.21, 1.46], [0.09, 6.15, 1.5], [2.52, 6.06, 10.96], [7.38, 10.03, 0.09], [4.75, 2.15, 11.24], [10.1, 8.88, 0.79], [4.68, 8.86, 1.71], [2.75, 7.0, 2.59], [7.91, 7.0, 7.26], [7.65, 8.6, 9.72]]}}, "density": {"method": "The volume that VASP's r²SCAN gave after the learned potential's quench.", "known_error": "Against 31 measured amorphous metals it was 3% high on average, and its root-mean-square error in a change was 9%.", "g_per_cm3": 10.5}, "resistivity": {"method": "Calculated by the Kubo–Greenwood formula, in r²SCAN without spin, by our plane-wave PAW DFT code, at 500 eV on a shifted 3×3×3 mesh. The formula's delta function is broadened to a half-width of 0.1 eV at 1/e of its height. The conductivity is averaged over the axes. The structure is VASP's relaxed one, with no thermal motion, so the temperature enters only by the Fermi function. Spin–orbit coupling, localisation beyond the cell, and a real sample's impurities, voids and surfaces are left out.", "known_error": "It narrowly missed our bar on 93 measured amorphous metals with under 40% of Mn, Fe and Co. It was about 10% low on average, and the root-mean-square error of the logarithm was 26% (32% among films), against 53% for one constant. By a split made afterwards, the 71 that are based on transition metals give 21% against 28%, with 83% of clearly different pairs in the right order, where our bar is 85%. All ten that measure over 300 µΩ cm came out at 0.4 to 0.7 of that. Only one of the 93 held nitrogen, and none was a boride or phosphide of an early transition metal.", "cautions": ["Some of these results are doubtful; see the notes after them."], "at_300_k_microohm_cm": 179.0, "at_other_broadenings_microohm_cm": {"0.05 eV": 194.0, "0.2 eV": 168.0, "0.4 eV": 162.0}, "notes_on_the_results": {"cautions": ["In this cell, the program found no broadening at which the conductivity is level at 300 K.", "Among the checked alloys that were calculated at 100 to 200 µΩ cm, one constant did as well as this method (22%), so a small difference from another such alloy may not be real."]}}, "density_of_states": {"method": "Our sums over the same levels, in r²SCAN without spin, by our plane-wave PAW DFT code, each broadened by exp(−x²/s²) with s = 0.15 eV, and counting both spins.", "known_error": "It wasn't checked against measurements. A measured Sommerfeld coefficient is larger than the bare one, by the electrons' coupling to vibrations and spins.", "at_the_fermi_level_per_ev_and_atom": 0.75}, "run_times": ["r²SCAN ground state and Kubo–Greenwood sums in our DFT code (101 atoms): 219 s on 16 vCPUs (AMD EPYC)."]}